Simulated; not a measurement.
{"formula": "SrCd2Sb2", "space_group": "P-3m1", "property": "Mössbauer parameters", "of": {"nucleus": "121Sb"}, "method": {"name": "r²SCAN+rVV10", "program": "dft", "known_error": "In our tests its isomer shifts missed 16 measured ones by 0.5 mm/s on average, and its quadrupole couplings missed 83 measured ones of various elements, three of them Sb's, by 10% in the median."}, "notes": ["The parameters are for atoms at rest. Velocities are for the γ ray of 37.13 keV. The coupling is eQVzz, for the ground level's tabulated quadrupole moment Q of −543 mb (Stone, IAEA, INDC(NDS)-0833, 2021).", "The isomer shift is against InSb, from the density at the nucleus by a straight line that is fitted to the measured shifts of 16 sites. In our tests that line put InSb itself at +0.47 mm/s, and not at zero. How well it ranks similar crystals hasn't been tested.", "Spin–orbit coupling is left out, which can move the gradients at and beside Sb. In our tests it moved some heavy elements' by next to nothing, and Bi's in Bi₂Se₃ by over half.", "The remaining notes are on the crystal's structure and ground state.", "The ground state's two gaps alone don't show whether spin–orbit coupling has inverted the bands.", "With spin–orbit coupling a gap in r²SCAN+rVV10 is usually too narrow, unless the bands are inverted, so it needn't be nearer the real one than the gap without."], "caution": "The crystal's structure or ground state is in some doubt; see the notes after the results.", "values": {"sites": {"Sb": {"isomer_shift_mm_per_s": 0.96, "quadrupole_coupling_mm_per_s": 0.95, "Vzz_1e21_V_per_m2": -2.16, "asymmetry": 0, "Vzz_axis": "along c (towards a neighbouring Cd)"}}}, "structure": {"cell": {"a": 4.723, "c": 7.816}, "sites": [["Sr", "1a", 0, 0, 0], ["Cd", "2d", "1/3", "2/3", 0.3691], ["Sb", "2d", "1/3", "2/3", 0.7496]], "relaxed_in": "r²SCAN+rVV10", "starting_structure": "a measured one from the Crystallography Open Database"}, "ground_state": {"method": "r²SCAN+rVV10", "program": "dft", "energy_above_hull_meV_per_atom": 0, "magnetic_order": "none"}, "notes_on_the_results": {"notes": ["By Löwdin's projections, Sb's valence shell holds 1.66 s and 4.42 p electrons, of which the p orbital along the axis of Vzz holds 1.50 electrons, and the two across it 1.46 each on average. These counts move charge from anions to cations, so they compare only between sites with like neighbours, and to about 0.03 electron. In our tests an imbalance of under 0.2 electron followed the gradient poorly. In a few test crystals an s electron was worth about −19 mm/s of shift, and a p electron +1.", "The remaining notes are on the crystal's structure and ground state.", "In r²SCAN+rVV10, a gap as narrow as this crystal's is often half the real one, or less."]}, "run_times": {"this_property": ["r²SCAN+rVV10 single point with electric field gradients (5 atoms, 288 k-points): 9 s on 4 vCPUs (AMD EPYC).", "r²SCAN+rVV10 single point (5 atoms, 288 k-points): 11 s on 4 vCPUs (AMD EPYC).", "Together these used 80 vCPU-seconds."]}}